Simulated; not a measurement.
{"formula": "LaAu4Sn12", "space_group": "Im-3", "property": "orbital make-up of the electronic states", "method": {"name": "r²SCAN, with Löwdin's projections of the states", "program": "our DFT code", "known_error": "In our tests on 61 crystals, our DFT code and VASP agreed within 0.05 eV on a centre and 1 point on a share nine times in ten, but another choice of orbitals often changes a share by 10 to 60% of itself, and typically moves a centre by 0.1 eV, or by 0.3 for an early metal's d and 0.7 for a metal's p."}, "notes": ["Our DFT code projects the states on free atoms' orbitals, made orthogonal by Löwdin's method, and our own script averages over energy, so counts and shares are approximate.", "A shell's centre is the mean energy of the middle 80% of its filled states, over all its element's atoms, and its marks are the means around their 10% and 90% points. Its count includes its share of the bonds, so a formally empty shell has one too.", "Energies are from the Fermi level, and states are counted down to −12 eV, or −17 for La 5d, Sn 5s and Sn 5p. A shell may have gaps between its marks, so its centre is a mean and needn't be a level. Weight in a distant band can pull a mark far out, and the centre too.", "Densities of states are of both spins, and are converged to about 5%, except beside narrow peaks and in dips. Those at the Fermi level are averaged over about 0.1 eV, so beside a steep edge they take in its tail.", "The rest of the states lies in shells that aren't named, such as most elements' outer s, or in no orbital, as between the atoms. Most metals' empty p shells aren't projected on, so their neighbours' counts and shares take in part of that weight.", "The d shell of La is wide enough to take in part of the neighbours' states, so its weight in the filled states and at the Fermi level can be too high.", "The f shell of La is empty in the free atom, so its count is mixed in from other states, and its weight in the filled states and at the Fermi level depends much on the projection.", "These states are calculated without spin–orbit coupling, which would split Au 5d and Sn 5p.", "The remaining notes are on the crystal's structure and ground state.", "r²SCAN puts grey tin, the reference for Sn, about 0.1 eV per atom too far below white tin, the metal (against the real difference in Mehl et al., arXiv:2010.07168). So a metal's formation energy can be about 0.1 eV too high for each Sn atom, as our fit to measured intermetallics also finds, with a wide scatter. That changes its energy above the hull only where elemental Sn is a competing phase."], "values": {"filled_shells": {"La 5d": {"electrons_per_atom": 2.0, "centre_eV": -2.36, "lower_mark_eV": -7.2, "upper_mark_eV": -0.5}, "La 4f": {"electrons_per_atom": 0.2, "centre_eV": -0.89, "lower_mark_eV": -3.6, "upper_mark_eV": -0.1}, "Au 5d": {"electrons_per_atom": 9.5, "centre_eV": -5.54, "lower_mark_eV": -6.8, "upper_mark_eV": -4.4}, "Sn 5s": {"electrons_per_atom": 1.5, "centre_eV": -7.24, "lower_mark_eV": -9.9, "upper_mark_eV": -2.7}, "Sn 5p": {"electrons_per_atom": 2.6, "centre_eV": -3.03, "lower_mark_eV": -7.5, "upper_mark_eV": -0.6}}, "states_at_the_fermi_level_per_eV_per_atom": 0.31, "mean_states_per_eV_per_atom_in_ranges_from_the_fermi_level": {"−1.5 to 0 eV": 0.47, "−0.3 to 0 eV": 0.32, "0 to 0.3 eV": 0.19, "0 to 1.5 eV": 0.88}, "shares_at_the_fermi_level_percent": {"Sn 5p": 74, "Sn 5s": 7, "La 5d": 5, "La 4f": 4, "Au 5d": 2, "the rest": 8}, "states_at_the_fermi_level_per_eV_per_atom_of_its_element": {"La 5d": 0.27, "La 4f": 0.2, "Au 5d": 0.026, "Sn 5s": 0.029, "Sn 5p": 0.33}}, "structure": {"cell": {"a": 9.604}, "sites": [["La", "2a", 0, 0, 0], ["Au", "8c", 0.25, 0.25, 0.25], ["Sn", "24g", 0, 0.1543, 0.3488]], "relaxed_in": "r²SCAN", "starting_structure": "a calculated one from the Alexandria database"}, "ground_state": {"method": "r²SCAN", "program": "our DFT code", "energy_above_hull_meV_per_atom": 22, "magnetic_order": "none"}, "notes_on_the_results": {"notes": ["Within 1.5 eV of the Fermi level the density of states, per eV and atom and averaged over about 0.1 eV, is highest (3.44) at +1.35 eV. It stays above half of that from +1.23 to +1.48 eV. Within 1.5 eV of the Fermi level it is lowest (0.15) at +0.20 eV."]}, "run_times": {"this_property": ["Our DFT code, r²SCAN single point with density of states (17 atoms, 6×6×6 k-mesh, 10×10×10 k-mesh for the density of states): 46 s on 16 vCPUs (Intel Xeon)."]}}